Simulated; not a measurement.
{"material": "amorphous SiO₂/largely crystalline HfO₂ with an oxide layer of 50% Cs and 50% Hg", "family": "dipole layers between amorphous silica and largely crystalline hafnia", "design": {"dopant": "Hg", "codopant": "Cs", "share": 50}, "added_cations_1e14_per_cm2": {"Cs": 3.63, "Hg": 3.63}, "method": "Learned potentials made this structure. NEP89 quenched the two films, and PET-MAD relaxed them, and then, with every mass set to 25 u, melted the middle of the stack at 5000 K, held it at 3200 K for 4.5 ps, cooled it to 1400 K in 9 ps and then to 100 K, and relaxed it. r²SCAN at 500 eV (PAW, Γ point, dipole correction) then relaxed it for up to 12 steps, towards 0.12 eV/Å. Atoms tagged 0 stayed where the potentials put them, and those tagged 2 moved as one body. The undoped stacks' and crystalline oxides' values were calculated beforehand in the DFT code, with the same PAW files. A threshold shift is the vacuum step of a blank, which is the same stack with a layer of HfO₂, less this stack's.", "check_against_measurements": "This method missed its check: for six elements, differences between mean shifts were 0.32 V off, where 0.25 was allowed and predicting no change gives 0.44. That supports a large change's direction, and not its size. The other quantities are unchecked. No measured shift was compared for Cs. No measured shift was compared for Hg.", "limits": "There is no silicon channel, gate metal or fixed charge, and the layer was put at the interface by hand. The potentials have no explicit long-range electrostatics. PET-MAD's energies favour large dipoles more than r²SCAN's do, so it probably exaggerates differences between layers. The slab's free faces can set its gap. The melt's height is fixed by an assumed volume for each oxide, which the added thickness mostly repeats.", "note": "This is one small glass. Its step scatters from glass to glass by 0.6 to 1.2 V, depending on the layer, so only the mean of many is a prediction. A state's shares are as the DFT code divides it among the atoms, and another division would give other shares.", "zero_of_the_shifts": "The blank only adds HfO₂ to HfO₂, which should shift nothing, yet its vacuum step lies 0.26 ± 0.05 V from that of the stack with no layer, for an unknown cause. So the zero of these shifts is unsure by about that much, and those from the blank were mostly more negative than the measured ones.", "threshold_shift_of_all_cells_V": {"mean": -1.656, "standard_error": 0.107, "cells": 99, "mean_from_the_stack_with_no_layer": -1.392}, "r2SCAN": {"vacuum_step_hafnia_less_silica_eV": -0.867, "slab_gap_eV": 2.308, "highest_filled_state_shares": {"O": 0.95, "Si": 0.0, "Hf": 0.05, "Hg": 0.0, "Cs": 0.0}, "lowest_empty_state_shares": {"O": 0.5, "Si": 0.01, "Hf": 0.03, "Hg": 0.43, "Cs": 0.03}, "threshold_shift_V": -0.556, "largest_force_left_eV_per_angstrom": 0.186, "dopants": {"Cs": {"effective_coordination_number": 5.86, "oxygen_bond_angstrom": 3.105, "share_of_its_oxygens_on_Si": 0.6, "share_of_its_oxygens_on_Hf": 0.55}, "Hg": {"effective_coordination_number": 2.34, "oxygen_bond_angstrom": 2.07, "share_of_its_oxygens_on_Si": 0.62, "share_of_its_oxygens_on_Hf": 0.25}}, "Si_O_Si_bridges": 43, "oxygens_on_one_Si": 10, "O_O_bonds": 0}, "structure_from_the_learned_potentials": {"cell_angstrom": [10.5, 10.5, 30.0], "elements": "O O Si O O O O O O Si Si O Si Si Si O O O Si O O O Si O O O Si Si O O Si O O O Si O Si O O Si O O O O O Si O Si O Si Si O O Si Si Si O O O O O Si O O O O Si Si O O O O Hf Hf O Hf O O Hf O Hf O O Hf Hf O Hf O Hf O O O O O O Hf O O O O O Hf O Hf O O Hf Hf O O Hf O O O O O O O O O Hf O O O O Hf O O Hf Hf Hf O O Hf O Hf Hf O O O O O Hf O O Hg Cs Hg Cs O Cs Hg Hg O O Cs O O", "tags": "10000100011111010100010000011110100100011101110110011100100100010010101011121212111122212122221111112211112121212221212212112212111122222222112211111111111111", "positions_angstrom": [[4.582, 1.911, 12.765], [2.27, 1.735, 8.509], [4.449, 5.534, 6.311], [8.019, 7.15, 5.318], [8.524, 3.012, 6.543], [9.888, 5.599, 10.37], [5.318, 6.712, 5.57], [0.569, 9.319, 8.758], [6.514, 10.289, 7.809], [2.926, 0.787, 9.672], [2.49, 7.644, 12.036], [5.822, 8.573, 9.833], [9.154, 0.497, 13.686], [1.529, 10.414, 12.37], [6.81, 8.898, 8.626], [8.495, 1.979, 13.453], [5.598, 1.404, 5.946], [8.332, 9.044, 9.257], [6.651, 0.181, 6.21], [6.735, 7.722, 7.516], [9.37, 0.597, 7.962], [1.899, 5.068, 18.55], [8.494, 4.187, 7.656], [1.124, 5.967, 8.434], [9.398, 8.479, 7.009], [2.342, 7.92, 7.287], [1.857, 1.486, 6.921], [9.985, 3.93, 10.195], [4.372, 1.278, 10.217], [2.856, 6.895, 13.408], [7.882, 2.9, 12.228], [7.057, 4.287, 8.356], [2.555, 8.093, 15.802], [2.818, 5.676, 6.217], [5.484, 4.293, 8.7], [3.079, 5.53, 15.697], [4.62, 2.615, 6.443], [8.17, 0.663, 5.774], [8.886, 5.684, 7.239], [5.378, 8.676, 11.382], [5.602, 10.196, 11.904], [5.179, 4.315, 10.271], [1.88, 10.378, 6.689], [3.798, 8.321, 11.402], [8.295, 9.819, 12.986], [1.018, 5.658, 10.001], [4.791, 5.529, 7.906], [2.222, 6.718, 14.954], [6.185, 7.648, 12.345], [1.972, 9.331, 7.922], [1.638, 6.504, 6.967], [7.414, 4.308, 12.77], [9.061, 0.237, 15.29], [5.365, 1.272, 11.499], [9.27, 1.555, 6.639], [6.573, 7.714, 5.896], [1.884, 6.582, 10.966], [0.367, 1.914, 6.362], [4.869, 4.063, 5.711], [2.763, 0.113, 13.399], [4.868, 2.918, 8.045], [9.285, 6.987, 6.357], [3.149, 9.836, 8.914], [6.791, 2.013, 11.364], [9.59, 3.572, 8.684], [6.321, 9.27, 5.424], [3.9, 1.104, 13.994], [9.541, 9.507, 8.265], [1.906, 0.635, 10.958], [3.066, 2.214, 6.124], [1.141, 4.03, 10.329], [0.346, 6.641, 5.966], [4.986, 4.934, 20.435], [8.451, 0.531, 17.196], [10.132, 0.622, 21.034], [3.109, 0.811, 23.144], [8.287, 1.144, 19.397], [8.359, 9.902, 22.666], [2.989, 1.725, 19.455], [6.608, 7.497, 24.679], [3.517, 4.645, 17.4], [3.312, 2.129, 15.063], [6.921, 3.736, 19.911], [1.403, 9.602, 20.609], [10.108, 6.058, 23.156], [3.105, 4.684, 24.629], [8.362, 3.394, 24.252], [3.139, 8.646, 20.199], [4.86, 8.645, 24.25], [6.344, 0.726, 21.032], [1.36, 7.174, 22.863], [4.857, 1.929, 22.859], [4.859, 7.176, 22.861], [3.107, 9.934, 24.612], [1.535, 2.829, 20.247], [6.348, 1.921, 19.456], [8.725, 9.434, 18.288], [4.521, 3.001, 19.952], [0.174, 0.519, 13.039], [10.189, 5.929, 21.039], [10.107, 7.496, 24.678], [3.109, 6.057, 23.156], [1.384, 0.437, 19.076], [4.834, 9.673, 20.534], [4.737, 5.642, 18.596], [9.77, 3.791, 19.732], [6.608, 6.061, 23.153], [8.375, 5.136, 20.373], [10.113, 2.244, 24.672], [8.276, 6.057, 18.656], [8.359, 8.648, 24.25], [4.679, 0.558, 18.827], [8.364, 4.653, 22.673], [1.363, 1.928, 22.854], [1.354, 9.9, 22.665], [6.66, 1.504, 17.356], [6.611, 9.94, 24.622], [3.167, 0.541, 21.094], [4.864, 9.901, 22.666], [10.114, 4.686, 24.63], [1.286, 4.82, 20.416], [3.109, 2.241, 24.679], [6.584, 6.001, 21.063], [3.113, 5.594, 21.018], [4.854, 4.65, 22.673], [4.858, 3.393, 24.254], [5.177, 3.622, 16.616], [6.609, 4.687, 24.624], [8.503, 9.724, 20.356], [4.658, 1.801, 16.612], [10.281, 1.916, 19.426], [6.617, 8.833, 20.108], [8.357, 7.177, 22.861], [10.111, 0.809, 23.146], [6.609, 2.247, 24.675], [1.359, 8.644, 24.25], [6.609, 0.811, 23.147], [3.111, 7.494, 24.682], [10.108, 9.938, 24.621], [8.36, 1.928, 22.859], [10.182, 8.638, 20.415], [3.051, 2.56, 17.615], [1.362, 3.393, 24.252], [1.359, 4.649, 22.67], [0.683, 6.399, 14.876], [6.811, 9.408, 14.411], [9.215, 7.066, 12.812], [4.431, 8.478, 16.22], [1.099, 3.575, 13.878], [1.35, 8.804, 12.199], [8.013, 4.214, 16.191], [7.07, 7.531, 17.995], [5.918, 5.71, 11.555], [5.012, 0.378, 14.972], [9.883, 1.813, 17.473], [0.306, 7.479, 17.663], [6.36, 8.935, 16.568], [9.23, 3.047, 11.27]]}, "structure_after_r2SCAN": {"cell_angstrom": [10.5, 10.5, 30.0], "elements": "O O Si O O O O O O Si Si O Si Si Si O O O Si O O O Si O O O Si Si O O Si O O O Si O Si O O Si O O O O O Si O Si O Si Si O O Si Si Si O O O O O Si O O O O Si Si O O O O Hf Hf O Hf O O Hf O Hf O O Hf Hf O Hf O Hf O O O O O O Hf O O O O O Hf O Hf O O Hf Hf O O Hf O O O O O O O O O Hf O O O O Hf O O Hf Hf Hf O O Hf O Hf Hf O O O O O Hf O O Hg Cs Hg Cs O Cs Hg Hg O O Cs O O", "tags": "10000100011111010100010000011110100100011101110110011100100100010010101011121212111122212122221111112211112121212221212212112212111122222222112211111111111111", "positions_angstrom": [[4.664, 2.003, 12.654], [2.27, 1.735, 8.509], [4.449, 5.534, 6.311], [8.019, 7.15, 5.318], [8.524, 3.012, 6.543], [9.842, 5.643, 10.315], [5.318, 6.712, 5.57], [0.569, 9.319, 8.758], [6.514, 10.289, 7.809], [2.941, 0.795, 9.666], [2.407, 7.784, 11.994], [5.813, 8.583, 9.831], [9.125, 0.669, 13.746], [1.503, 10.616, 12.399], [6.81, 8.898, 8.626], [8.358, 2.058, 13.404], [5.598, 1.404, 5.946], [8.333, 9.041, 9.257], [6.651, 0.181, 6.21], [6.735, 7.722, 7.516], [9.37, 0.597, 7.962], [1.898, 5.673, 18.511], [8.494, 4.187, 7.656], [1.124, 5.967, 8.434], [9.398, 8.479, 7.009], [2.342, 7.92, 7.287], [1.857, 1.486, 6.921], [9.992, 3.973, 10.19], [4.408, 1.243, 10.165], [2.6, 6.906, 13.322], [7.841, 2.964, 12.137], [7.057, 4.287, 8.356], [2.054, 8.522, 15.37], [2.818, 5.676, 6.217], [5.484, 4.293, 8.7], [2.942, 6.072, 15.762], [4.62, 2.615, 6.443], [8.17, 0.663, 5.774], [8.886, 5.684, 7.239], [5.37, 8.71, 11.389], [5.66, 10.222, 11.892], [5.16, 4.312, 10.262], [1.88, 10.378, 6.689], [3.774, 8.422, 11.454], [8.231, 9.871, 13.333], [0.978, 5.733, 10.001], [4.791, 5.529, 7.906], [1.903, 6.948, 14.838], [6.141, 7.636, 12.325], [1.972, 9.331, 7.922], [1.638, 6.504, 6.967], [7.346, 4.375, 12.645], [9.223, 0.674, 15.365], [5.417, 1.279, 11.43], [9.27, 1.555, 6.639], [6.573, 7.714, 5.896], [1.772, 6.814, 10.855], [0.367, 1.914, 6.362], [4.869, 4.063, 5.711], [2.663, 0.482, 13.477], [4.868, 2.918, 8.045], [9.285, 6.987, 6.357], [3.149, 9.836, 8.914], [6.83, 2.03, 11.225], [9.59, 3.572, 8.684], [6.321, 9.27, 5.424], [3.902, 1.436, 13.954], [9.541, 9.507, 8.265], [1.919, 0.725, 10.948], [3.066, 2.214, 6.124], [1.141, 4.121, 10.35], [0.346, 6.641, 5.966], [4.985, 5.58, 20.388], [8.492, 1.228, 17.166], [10.13, 1.296, 20.965], [3.103, 1.488, 23.071], [8.306, 1.821, 19.307], [8.353, 10.579, 22.592], [2.985, 2.349, 19.343], [6.602, 8.174, 24.605], [3.523, 5.219, 17.412], [3.43, 2.681, 14.855], [6.914, 4.355, 19.947], [1.365, 10.278, 20.542], [10.103, 6.735, 23.082], [3.099, 5.361, 24.556], [8.356, 4.07, 24.178], [3.107, 9.329, 20.139], [4.854, 9.322, 24.176], [6.361, 1.396, 20.935], [1.354, 7.851, 22.79], [4.852, 2.606, 22.785], [4.853, 7.853, 22.787], [3.101, 10.612, 24.539], [1.578, 3.481, 20.17], [6.348, 2.577, 19.353], [8.545, 10.075, 18.192], [4.494, 3.705, 19.713], [0.074, 0.658, 12.969], [10.185, 6.623, 20.961], [10.101, 8.173, 24.605], [3.103, 6.734, 23.082], [1.372, 1.091, 18.986], [4.804, 10.34, 20.472], [4.761, 6.313, 18.538], [9.793, 4.442, 19.769], [6.602, 6.738, 23.079], [8.374, 5.783, 20.341], [10.107, 2.921, 24.599], [8.249, 6.666, 18.602], [8.353, 9.325, 24.177], [4.689, 1.202, 18.758], [8.358, 5.33, 22.599], [1.357, 2.605, 22.78], [1.348, 10.577, 22.592], [6.678, 2.126, 17.237], [6.605, 10.617, 24.548], [3.163, 1.226, 21.012], [4.858, 10.578, 22.593], [10.108, 5.363, 24.556], [1.276, 5.47, 20.379], [3.103, 2.918, 24.605], [6.575, 6.67, 20.987], [3.115, 6.253, 20.949], [4.848, 5.327, 22.6], [4.852, 4.07, 24.18], [5.149, 4.223, 16.533], [6.603, 5.364, 24.55], [8.447, 10.403, 20.267], [4.651, 2.382, 16.49], [10.31, 2.594, 19.391], [6.577, 9.468, 20.072], [8.352, 7.854, 22.788], [10.105, 1.486, 23.072], [6.603, 2.924, 24.601], [1.353, 9.321, 24.177], [6.603, 1.488, 23.074], [3.105, 8.171, 24.608], [10.102, 10.615, 24.547], [8.354, 2.605, 22.786], [10.141, 9.345, 20.285], [3.002, 3.118, 17.453], [1.356, 4.07, 24.178], [1.353, 5.326, 22.597], [0.407, 6.449, 14.865], [6.892, 9.527, 14.809], [9.132, 7.19, 12.638], [3.913, 8.859, 15.957], [0.763, 3.482, 14.805], [1.356, 9.001, 12.254], [7.851, 5.026, 15.957], [6.8, 8.011, 18.083], [5.824, 5.759, 11.502], [4.915, 0.744, 15.042], [9.923, 2.536, 17.426], [0.144, 8.058, 17.585], [5.837, 9.117, 16.518], [9.236, 3.094, 11.26]]}, "run_times": ["melt and quench of 2 cells with the learned potential PET-MAD, 64 runs (158 atoms): 2,548 to 8,130 s each on 4 vCPUs (AMD EPYC, Intel Xeon).", "r²SCAN relaxation, 119 runs (158 atoms): 164 to 1,508 s each on 16 vCPUs (AMD EPYC, Intel Xeon).", "HSE06 single point, 3 runs (158 atoms): 474 to 675 s each on 16 vCPUs (AMD EPYC)."]}